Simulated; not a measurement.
{"material": "amorphous SiO₂/largely crystalline HfO₂ with an oxide layer of 50% Nb and 50% Sc, at 10.9×10¹⁴ cations/cm²", "family": "thinner and thicker dipole layers between amorphous silica and largely crystalline hafnia", "design": {"dopant": "Nb", "codopant": "Sc", "share": 50, "cations": 12}, "added_cations_1e14_per_cm2": {"Nb": 5.44, "Sc": 5.44}, "method": "Learned potentials made this structure. NEP89 quenched the two films, and PET-MAD relaxed them, and then, with every mass set to 25 u, melted the middle of the stack at 5000 K, held it at 3200 K for 4.5 ps, cooled it to 1400 K in 9 ps and then to 100 K, and relaxed it. r²SCAN at 500 eV (PAW, Γ point, dipole correction) then relaxed it for up to 12 steps, towards 0.12 eV/Å. Atoms tagged 0 stayed where the potentials put them, and those tagged 2 moved as one body. The undoped stacks' and crystalline oxides' values were calculated beforehand in the DFT code, with the same PAW files. A threshold shift is the vacuum step of a blank, which is the same stack with a layer of HfO₂, less this stack's. The blank's layer has as many cations as this one. What HSE06 adds to the blank is taken from a blank with eight. No cell was tested for whether bonds still join the silica to the hafnia.", "check_against_measurements": "At this dose the method failed its check. With La, Al and Y, mean shifts from the blank were 0.37 V off, where predicting no shift gives 0.29, though the three came out in the measured order. From the stack with no layer, which wasn't the check's zero, they were 0.20 V off. The measured values were interpolated or scaled from other doses, and the other elements and quantities are unchecked at this one. No measured shift was compared for Nb. Measured with Sc alone, in other stacks: −0.05 V for a whole film of its oxide, with fixed charge taken out (Adachi et al., ECS Transactions 11(4), 157, 2007).", "limits": "There is no silicon channel, gate metal or fixed charge, and the layer was put at the interface by hand. The potentials have no explicit long-range electrostatics. PET-MAD's energies favour large dipoles more than r²SCAN's do, so it probably exaggerates differences between layers. The slab's free faces can set its gap. The melt's height is fixed by an assumed volume for each oxide, which the added thickness mostly repeats.", "note": "This is one small glass. Its step scatters from glass to glass by 0.6 to 1.2 V, depending on the layer, so only the mean of many is a prediction. A state's shares are as the DFT code divides it among the atoms, and another division would give other shares.", "zero_of_the_shifts": "The blank only adds HfO₂ to HfO₂, which should shift nothing, yet its vacuum step lies 0.41 ± 0.05 V from that of the stack with no layer, for an unknown cause. So the zero of these shifts is unsure by about that much, and those from the blank were mostly more negative than the measured ones. This layer's mean shift is negative from the blank and positive from the stack with no layer, so the calculation doesn't show which way it moves a threshold.", "threshold_shift_of_all_cells_V": {"mean": -0.199, "standard_error": 0.065, "cells": 128, "mean_from_the_stack_with_no_layer": 0.211}, "r2SCAN": {"vacuum_step_hafnia_less_silica_eV": -2.394, "slab_gap_eV": 2.75, "highest_filled_state_shares": {"O": 0.94, "Si": 0.02, "Hf": 0.0, "Sc": 0.04, "Nb": 0.0}, "lowest_empty_state_shares": {"O": 0.32, "Si": 0.0, "Hf": 0.02, "Sc": 0.06, "Nb": 0.6}, "threshold_shift_V": 0.143, "largest_force_left_eV_per_angstrom": 0.11, "dopants": {"Nb": {"effective_coordination_number": 4.6, "oxygen_bond_angstrom": 1.915, "share_of_its_oxygens_on_Si": 0.26, "share_of_its_oxygens_on_Hf": 0.26}, "Sc": {"effective_coordination_number": 4.44, "oxygen_bond_angstrom": 2.019, "share_of_its_oxygens_on_Si": 0.32, "share_of_its_oxygens_on_Hf": 0.32}}, "Si_O_Si_bridges": 42, "oxygens_on_one_Si": 12, "O_O_bonds": 0}, "structure_from_the_learned_potentials": {"cell_angstrom": [10.5, 10.5, 31.0], "elements": "O O O O O Si Si Si Si O Si Si O O O O O O O O Si Si O O Si Si O O O O Si O O Si Si O O Si O O Si Si Si Si O Si O O O O O O Si Si O O O Si O O O O O Si O O O O O Si O O Hf O Hf Hf Hf Hf O O O O O O O O O O O Hf O O O O O O O O O O O O O O Hf Hf Hf O O O O O Hf Hf Hf O O O O O Hf Hf Hf Hf Hf Hf O Hf O Hf Hf O O O O O Hf Hf O O Hf O O O O O O O O Sc Nb O O O O Nb O O Nb Nb O Sc O Sc O O O O Nb Nb Sc Sc O Sc O O O O O O", "tags": "011010011110010011100101011000111100001111111011100001110000000000111001221111211121211221222121121212211212212121211212122122221122111121222112111111111111111111111111111111111111", "positions_angstrom": [[1.5, 6.109, 8.828], [1.024, 3.485, 11.781], [9.361, 9.525, 12.215], [9.453, 1.032, 5.501], [8.067, 7.154, 11.985], [4.208, 8.184, 6.506], [9.647, 2.476, 6.296], [9.095, 6.028, 11.407], [8.398, 8.429, 12.91], [3.897, 9.742, 11.036], [7.121, 4.375, 9.782], [3.072, 6.487, 8.695], [7.533, 4.379, 8.197], [1.978, 5.138, 13.661], [8.498, 3.562, 5.882], [2.8, 2.696, 7.82], [2.133, 1.642, 10.049], [0.503, 0.976, 11.971], [3.47, 9.757, 17.328], [9.347, 2.106, 7.859], [7.524, 4.675, 6.611], [0.684, 4.431, 13.068], [7.769, 8.031, 7.94], [5.762, 2.376, 12.532], [6.704, 9.218, 7.97], [0.396, 7.27, 9.121], [4.642, 6.523, 12.584], [3.265, 4.152, 5.736], [8.193, 6.123, 6.226], [9.105, 8.671, 5.7], [1.689, 2.021, 11.558], [7.935, 9.522, 16.036], [9.289, 0.486, 9.98], [6.827, 1.827, 11.445], [9.963, 10.041, 6.012], [0.976, 9.902, 5.493], [5.645, 8.907, 6.785], [2.952, 1.328, 8.685], [6.271, 0.427, 10.917], [3.038, 1.973, 12.492], [4.646, 5.673, 11.232], [4.117, 8.947, 16.057], [9.493, 0.52, 11.581], [4.279, 3.006, 12.707], [9.89, 6.748, 10.245], [2.338, 2.895, 6.264], [8.303, 1.533, 12.1], [3.596, 6.589, 10.262], [5.91, 5.386, 10.228], [3.351, 7.867, 7.859], [0.69, 3.065, 6.131], [9.98, 10.101, 7.635], [4.397, 5.188, 6.374], [5.062, 10.248, 10.096], [5.826, 9.048, 9.315], [4.082, 4.179, 11.599], [5.934, 4.643, 6.171], [2.359, 10.478, 6.108], [3.961, 5.355, 7.942], [3.424, 9.337, 5.686], [2.252, 0.192, 7.74], [2.692, 1.472, 5.513], [4.458, 0.77, 8.948], [8.807, 7.499, 6.833], [10.143, 7.243, 7.696], [4.354, 6.725, 5.759], [1.191, 8.51, 9.738], [8.344, 4.778, 10.746], [6.832, 2.832, 10.171], [9.003, 0.622, 8.416], [7.481, 0.161, 7.986], [0.247, 8.675, 16.221], [3.988, 4.986, 25.078], [5.138, 3.235, 25.503], [8.389, 8.492, 21.441], [5.655, 3.238, 20.043], [0.392, 6.694, 20.173], [0.35, 10.285, 20.104], [10.388, 3.245, 25.507], [1.588, 10.293, 21.78], [4.544, 5.044, 19.886], [1.603, 3.264, 21.798], [2.696, 3.243, 25.454], [9.418, 3.251, 21.626], [5.459, 4.986, 23.689], [7.094, 8.441, 19.882], [9.387, 6.679, 21.665], [5.458, 8.488, 23.687], [10.385, 10.244, 25.502], [5.666, 10.286, 20.2], [7.943, 10.242, 25.452], [7.985, 8.492, 23.495], [5.459, 1.49, 23.684], [4.406, 9.905, 14.775], [2.693, 10.24, 25.45], [9.384, 10.295, 21.601], [0.716, 3.382, 17.626], [2.737, 1.495, 23.495], [6.455, 1.311, 15.173], [2.736, 8.494, 23.49], [4.334, 1.418, 19.626], [5.135, 10.239, 25.499], [5.133, 6.737, 25.502], [9.742, 1.554, 19.814], [5.627, 6.762, 20.22], [1.324, 10.245, 23.977], [3.028, 1.51, 21.409], [7.986, 4.991, 23.497], [10.384, 6.741, 25.503], [8.373, 6.896, 17.027], [7.941, 6.745, 25.453], [4.58, 8.496, 19.952], [6.577, 3.239, 23.977], [8.293, 1.518, 21.377], [1.327, 3.245, 23.979], [4.146, 10.311, 21.633], [6.871, 6.672, 21.811], [7.988, 1.494, 23.496], [6.883, 10.205, 21.84], [7.945, 3.242, 25.454], [3.091, 4.984, 21.364], [3.986, 8.488, 25.075], [9.236, 8.492, 25.08], [8.3, 4.967, 21.371], [6.573, 6.738, 23.978], [9.239, 4.991, 25.081], [2.692, 6.744, 25.446], [3.991, 1.488, 25.078], [1.64, 6.723, 21.757], [0.363, 3.239, 20.134], [6.574, 10.24, 23.977], [0.208, 8.494, 23.69], [4.125, 6.747, 21.675], [4.172, 3.192, 21.516], [1.908, 8.663, 19.745], [3.64, 2.192, 16.775], [9.24, 1.494, 25.082], [3.085, 8.53, 21.382], [0.209, 1.497, 23.691], [2.737, 4.988, 23.493], [1.322, 6.742, 23.974], [3.385, 4.924, 16.577], [1.781, 1.597, 19.805], [0.207, 4.993, 23.688], [7.087, 4.897, 19.676], [9.58, 1.656, 16.083], [8.501, 4.188, 16.878], [0.266, 5.54, 15.963], [6.087, 5.077, 15.917], [9.691, 10.356, 16.848], [7.15, 8.758, 17.787], [2.054, 7.937, 12.943], [10.039, 5.485, 12.6], [5.701, 8.526, 16.245], [7.087, 9.264, 13.363], [9.79, 7.123, 15.859], [3.061, 7.735, 15.906], [9.795, 4.984, 19.831], [4.587, 3.644, 16.126], [10.018, 3.402, 16.116], [6.87, 1.538, 19.969], [2.894, 1.027, 18.124], [0.956, 10.439, 18.006], [2.551, 8.38, 11.172], [8.702, 9.715, 18.362], [9.114, 7.685, 14.214], [6.178, 6.843, 18.158], [6.03, 10.116, 18.185], [6.365, 10.094, 14.922], [6.957, 5.176, 17.509], [1.793, 8.581, 17.635], [1.709, 5.136, 17.612], [1.844, 4.885, 19.709], [3.088, 6.723, 13.913], [6.85, 3.339, 21.787], [0.884, 6.845, 18.132], [10.498, 3.519, 14.282], [9.938, 8.443, 20.063], [4.313, 3.509, 14.266], [5.779, 3.606, 17.884]]}, "structure_after_r2SCAN": {"cell_angstrom": [10.5, 10.5, 31.0], "elements": "O O O O O Si Si Si Si O Si Si O O O O O O O O Si Si O O Si Si O O O O Si O O Si Si O O Si O O Si Si Si Si O Si O O O O O O Si Si O O O Si O O O O O Si O O O O O Si O O Hf O Hf Hf Hf Hf O O O O O O O O O O O Hf O O O O O O O O O O O O O O Hf Hf Hf O O O O O Hf Hf Hf O O O O O Hf Hf Hf Hf Hf Hf O Hf O Hf Hf O O O O O Hf Hf O O Hf O O O O O O O O Sc Nb O O O O Nb O O Nb Nb O Sc O Sc O O O O Nb Nb Sc Sc O Sc O O O O O O", "tags": "011010011110010011100101011000111100001111111011100001110000000000111001221111211121211221222121121212211212212121211212122122221122111121222112111111111111111111111111111111111111", "positions_angstrom": [[1.5, 6.109, 8.828], [0.929, 3.511, 11.668], [9.307, 9.571, 12.255], [9.453, 1.032, 5.501], [8.023, 7.191, 11.921], [4.208, 8.184, 6.506], [9.647, 2.476, 6.296], [9.069, 6.073, 11.364], [8.274, 8.476, 12.854], [3.931, 9.766, 11.066], [7.117, 4.404, 9.769], [3.072, 6.487, 8.695], [7.533, 4.379, 8.197], [2.0, 5.132, 13.492], [8.498, 3.562, 5.882], [2.8, 2.696, 7.82], [2.123, 1.62, 10.051], [0.459, 1.004, 11.983], [3.233, 10.174, 17.023], [9.347, 2.106, 7.859], [7.524, 4.675, 6.611], [0.664, 4.484, 12.954], [7.769, 8.031, 7.94], [5.663, 2.337, 12.431], [6.704, 9.218, 7.97], [0.406, 7.281, 9.108], [4.634, 6.484, 12.586], [3.265, 4.152, 5.736], [8.193, 6.123, 6.226], [9.105, 8.671, 5.7], [1.628, 2.05, 11.523], [7.707, 9.795, 15.789], [9.275, 0.494, 9.985], [6.797, 1.84, 11.387], [9.963, 10.041, 6.012], [0.976, 9.902, 5.493], [5.645, 8.907, 6.785], [2.952, 1.328, 8.685], [6.313, 0.425, 10.85], [2.944, 2.059, 12.504], [4.634, 5.695, 11.199], [3.872, 9.275, 15.811], [9.45, 0.547, 11.583], [4.224, 3.055, 12.605], [9.868, 6.787, 10.21], [2.338, 2.895, 6.264], [8.259, 1.57, 12.091], [3.599, 6.63, 10.254], [5.918, 5.424, 10.22], [3.351, 7.867, 7.859], [0.69, 3.065, 6.131], [9.98, 10.101, 7.635], [4.397, 5.188, 6.374], [5.071, 10.241, 10.078], [5.817, 9.03, 9.309], [4.041, 4.191, 11.469], [5.934, 4.643, 6.171], [2.359, 10.478, 6.108], [3.961, 5.355, 7.942], [3.424, 9.337, 5.686], [2.252, 0.192, 7.74], [2.692, 1.472, 5.513], [4.458, 0.77, 8.948], [8.807, 7.499, 6.833], [10.143, 7.243, 7.696], [4.354, 6.725, 5.759], [1.208, 8.512, 9.735], [8.341, 4.793, 10.739], [6.813, 2.864, 10.146], [9.003, 0.622, 8.416], [7.481, 0.161, 7.986], [0.046, 9.011, 15.96], [3.825, 5.394, 24.805], [4.975, 3.643, 25.23], [8.205, 8.89, 21.168], [5.467, 3.63, 19.778], [0.203, 7.101, 19.897], [0.134, 10.683, 19.829], [10.225, 3.653, 25.234], [1.405, 10.664, 21.492], [4.352, 5.445, 19.616], [1.432, 3.683, 21.513], [2.533, 3.65, 25.18], [9.239, 3.657, 21.358], [5.296, 5.394, 23.416], [6.892, 8.841, 19.632], [9.222, 7.078, 21.392], [5.294, 8.896, 23.413], [10.222, 10.652, 25.229], [5.471, 10.688, 19.942], [7.78, 10.65, 25.179], [7.822, 8.9, 23.222], [5.296, 1.897, 23.411], [4.161, 10.134, 14.47], [2.53, 10.647, 25.176], [9.197, 10.695, 21.334], [0.495, 3.754, 17.496], [2.574, 1.902, 23.221], [6.28, 1.478, 14.949], [2.572, 8.901, 23.217], [4.136, 1.811, 19.366], [4.972, 10.646, 25.226], [4.97, 7.144, 25.228], [9.549, 1.954, 19.562], [5.43, 7.171, 19.967], [1.16, 10.652, 23.703], [2.848, 1.91, 21.137], [7.823, 5.398, 23.224], [10.221, 7.149, 25.23], [8.212, 7.267, 17.014], [7.778, 7.153, 25.179], [4.371, 8.9, 19.69], [6.414, 3.646, 23.704], [8.11, 1.924, 21.103], [1.164, 3.653, 23.705], [3.957, 10.71, 21.373], [6.699, 7.077, 21.543], [7.825, 1.902, 23.223], [6.706, 10.611, 21.573], [7.782, 3.65, 25.181], [2.903, 5.388, 21.087], [3.823, 8.895, 24.802], [9.073, 8.899, 24.807], [8.126, 5.372, 21.092], [6.41, 7.146, 23.705], [9.076, 5.399, 24.808], [2.529, 7.151, 25.172], [3.828, 1.896, 24.805], [1.452, 7.121, 21.5], [0.172, 3.64, 19.851], [6.411, 10.648, 23.704], [0.045, 8.901, 23.417], [3.942, 7.147, 21.417], [3.993, 3.593, 21.248], [1.691, 8.936, 19.467], [3.328, 2.703, 16.637], [9.077, 1.902, 24.808], [2.883, 8.92, 21.105], [0.046, 1.905, 23.417], [2.574, 5.396, 23.219], [1.159, 7.15, 23.701], [3.19, 5.359, 16.182], [1.577, 1.971, 19.556], [0.044, 5.4, 23.415], [6.892, 5.311, 19.402], [9.194, 2.054, 16.058], [8.32, 4.702, 16.511], [0.189, 5.771, 15.714], [5.842, 5.549, 15.72], [9.449, 10.68, 16.549], [6.933, 9.157, 17.532], [2.084, 7.943, 12.946], [10.021, 5.565, 12.563], [5.458, 8.88, 16.025], [6.924, 9.295, 13.174], [9.686, 7.353, 15.859], [2.856, 8.027, 15.81], [9.598, 5.383, 19.559], [4.423, 4.025, 15.95], [9.823, 3.723, 15.951], [6.68, 1.936, 19.706], [2.659, 1.403, 17.881], [0.731, 10.804, 17.759], [2.558, 8.418, 11.178], [8.495, 10.12, 18.104], [8.898, 7.764, 14.225], [5.93, 7.259, 17.911], [5.803, 10.508, 17.935], [6.123, 10.291, 14.608], [6.78, 5.626, 17.268], [1.579, 8.954, 17.364], [1.549, 5.499, 17.326], [1.658, 5.348, 19.431], [3.079, 6.702, 13.915], [6.672, 3.75, 21.512], [0.559, 7.201, 17.772], [10.499, 3.59, 14.2], [9.729, 8.842, 19.786], [4.337, 3.667, 14.124], [5.622, 3.976, 17.628]]}, "run_times": ["melt and quench of 2 cells with the learned potential PET-MAD, 64 runs (180 atoms): 2,268 to 5,567 s each on 4 vCPUs (AMD EPYC, Intel Xeon).", "r²SCAN relaxation, 128 runs (180 atoms): 93 to 1,139 s each on 16 vCPUs (AMD EPYC, Intel Xeon).", "HSE06 single point, 4 runs (180 atoms): 490 to 1,133 s each on 16 vCPUs (AMD EPYC, Intel Xeon)."]}